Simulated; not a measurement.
{"formula": "Na2ReCl6", "space_group": "R-3", "property": "Bader charges", "method": {"name": "r²SCAN+rVV10, with Bader's analysis of the density", "program": "our DFT code", "known_error": "In our tests on over 100 crystals, our DFT code's and VASP's mean charges of an element differed by 0.01 e in the median, and by about 0.3 e at most, in perchlorates, where our DFT code's match a calculation with all the electrons."}, "notes": ["A Bader charge is not an oxidation state: in a salt it's usually smaller, and in an alloy it also counts how the atoms share the space.", "Our own script averages the atoms' charges, and gives any maximum of the density on a bond between two like atoms of a non-metal or metalloid to those atoms.", "The values leave out spin–orbit coupling.", "The remaining notes are on the crystal's structure and ground state.", "Without a U, the gap in r²SCAN+rVV10 of a compound with moments on an open d shell can be several times too narrow.", "With spin–orbit coupling a gap in r²SCAN+rVV10 is usually too narrow, so it needn't be nearer the real one than the gap without.", "The magnetic orders were compared without spin–orbit coupling, which is strong on Re, and can change which is lowest.", "r²SCAN+rVV10 can choose the wrong magnetic order, or give one to a crystal that really has none."], "values": {"mean_charges_e": {"Na": 0.88, "Re": 1.83, "Cl": -0.6}, "mean_basin_volumes_Å3": {"Na": 9.4, "Re": 13.4, "Cl": 30.5}}, "structure": {"cell": {"a": 6.692, "c": 16.717}, "sites": [["Na", "6c", 0, 0, 0.3121], ["Re", "3a", 0, 0, 0], ["Cl", "18f", -0.0361, 0.2695, 0.9183]], "relaxed_in": "r²SCAN+rVV10", "starting_structure": "a calculated one, made by putting other elements into a structure from the Materials Project or the Crystallography Open Database and relaxing it with the learned potential PET-OMat"}, "ground_state": {"method": "r²SCAN+rVV10", "program": "our DFT code", "energy_above_hull_meV_per_atom": 12, "magnetic_order": "antiferromagnetic"}, "notes_on_the_results": {"notes": ["The remaining notes are on the crystal's structure and ground state.", "The crystal lies 12 meV per atom above another structure of this formula, one from Alexandria in space group P2_1/c."]}, "run_times": {"this_property": ["Our DFT code, r²SCAN+rVV10 single point with Bader charges (18 atoms, 108 k-points, spin-polarised): 49 s on 16 vCPUs (Intel Xeon)."]}}